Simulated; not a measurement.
{"formula": "ZnInAsSe", "space_group": "R3m", "property": "electric field gradients and quadrupole couplings", "method": {"name": "r²SCAN+rVV10", "program": "dft", "known_error": "In our tests on 74 crystals, 83 quadrupole couplings of various elements lay typically 10% from the measured ones, and within 25% four times in five, though small ones can be far off."}, "notes": ["The gradients are for atoms at rest. Vzz is the tensor's principal value of largest size. A coupling is the size of eQVzz/h, for the isotope's tabulated quadrupole moment Q (Stone, IAEA, INDC(NDS)-0833, 2021).", "Spin–orbit coupling is left out, which can move the gradients at and beside In. In our tests it moved some heavy elements' by next to nothing, and Bi's in Bi₂Se₃ by over half."], "caution": "The crystal's structure or ground state is in some doubt; see the notes after the results.", "structure": {"cell": {"a": 4.174, "c": 20.265}, "sites": [["Zn", "3a", 0, 0, 0], ["In", "3a", 0, 0, 0.4972], ["As", "3a", 0, 0, 0.1194], ["Se", "3a", 0, 0, 0.6281]], "relaxed_in": "r²SCAN+rVV10", "starting_structure": "a calculated one from the Alexandria database"}, "values": {"sites": {"Zn": {"Vzz_1e21_V_per_m2": -3.07, "asymmetry": 0.0, "isotope": "67Zn", "quadrupole_coupling_size_MHz": 9.05, "highest_NQR_line_MHz": 2.71}, "In": {"Vzz_1e21_V_per_m2": 10.2, "asymmetry": 0.0, "isotope": "115In", "quadrupole_coupling_size_MHz": 191, "highest_NQR_line_MHz": 31.8}, "As": {"Vzz_1e21_V_per_m2": -2.58, "asymmetry": 0.0, "Vzz_axis": "along c (towards a neighbouring Zn)", "isotope": "75As", "quadrupole_coupling_size_MHz": 19.4, "highest_NQR_line_MHz": 9.7}, "Se": {"Vzz_1e21_V_per_m2": 2.13, "asymmetry": 0.0}}}, "ground_state": {"method": "r²SCAN+rVV10", "program": "dft", "energy_above_hull_meV_per_atom": 49, "magnetic_order": "none"}, "notes_on_the_results": {"notes": ["By Löwdin's projections, As's p orbital along the axis of Vzz holds 1.45 electrons, and the two across it 1.27 each on average. These counts move charge from anions to cations, so they compare only between sites with like neighbours, and to about 0.03 electron. In our tests an imbalance of under 0.2 electron followed the gradient poorly.", "The remaining notes are on the crystal's structure and ground state.", "At its size, the gap in r²SCAN+rVV10 is typically 20 to 40% too narrow, by our tests, and can be under half the real one."]}, "run_times": {"this_property": ["r²SCAN+rVV10 single point with electric field gradients (4 atoms, 392 k-points): 8 s on 4 vCPUs (AMD EPYC).", "r²SCAN+rVV10 single point (4 atoms, 392 k-points): 11 s on 4 vCPUs (AMD EPYC).", "Together these used 76 vCPU-seconds."]}}